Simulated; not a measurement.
{"formula": "NiPd3Cu4", "space_group": "P4/mmm", "property": "magnetic moments under pressure", "method": {"name": "r²SCAN, from cells of slightly less and more volume with the shape and atoms relaxed, at 0 K", "program": "dft", "known_error": "In our tests of r²SCAN on three strongly magnetic metals, the net moment's fall with pressure was within 12% of the measured one in two of them, but three times too small in YFe₂, and in 29 crystals whose d ln m/d ln V was 1 or more, another meta-GGA found no magnetic order in half, and typically differed by a factor of two in the rest."}, "notes": ["The remaining notes are on the crystal's structure and ground state.", "r²SCAN can give a metal moments that are too large, or that the real one lacks, and can choose the wrong order."], "caution": "The crystal's structure or ground state is in some doubt; see the notes after the results.", "structure": {"cell": {"a": 2.938, "c": 11.748}, "sites": [["Ni", "1a", 0, 0, 0], ["Pd", "1b", 0, 0, 0.5], ["Pd", "2g", 0, 0, 0.2392], ["Cu", "2h", 0.5, 0.5, 0.1093], ["Cu", "2h", 0.5, 0.5, 0.3702]], "relaxed_in": "r²SCAN", "starting_structure": "a calculated one from the Alexandria database"}, "values": {"log_moment_slope_with_log_volume": 2.86, "hydrostatic_bulk_modulus_GPa": 174}, "ground_state": {"method": "r²SCAN", "program": "dft", "energy_above_hull_meV_per_atom": 44, "magnetic_order": "ferromagnetic", "kind_of_order_is_decided_in_this_method": false}, "notes_on_the_results": {"notes": ["With 2% less and more volume (steps of 0.02 in ln V), and the shape and atoms relaxed, in the same magnetic order, the pressure changes by +3.67 and −3.30 GPa, which is a bulk modulus of 174 GPa. Each 1% of volume changes a by 0.38% and c by 0.25%.", "The integral of the spin density's size, which is 0.11 μB per atom, changes by −5.51% when squeezed and by +5.93% when stretched, so d ln m/d ln V is 2.86. The net moment changes by −0.031 and +0.034 μB per formula unit.", "The remaining notes are on the crystal's structure and ground state.", "The magnetic order is undecided, since the lowest states are too close to rank with confidence."]}, "run_times": {"this_property": ["r²SCAN relaxation in a fixed cell, 7 runs (8 atoms, 864 k-points, spin-polarised): from 18 s (1 step) to 58 s (3 steps) on 16 vCPUs (Intel Xeon), summing to 4.1 min."]}}